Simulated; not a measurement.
{"formula": "LuRh4B4", "space_group": "I4_1/acd", "property": "plasma frequency and Fermi velocity", "method": {"name": "r²SCAN", "program": "The DFT code and BoltzTraP2 26.3.1", "known_error": "In our tests on 28 metals, its plasma frequencies missed the measured ones by 13% in the median and were mostly too high, most of all in the magnets Fe and FeSn, at 1.7 and 2.6 times the measured."}, "notes": ["BoltzTraP2 interpolated the bands from 2266 irreducible k-points. The sums over the Fermi surface are at 300 K, without spin–orbit coupling. The plasma frequency is Drude's, unscreened. All electrons are taken to have one mean free path λ, which isn't calculated. Correlations that make electrons heavier are left out.", "The remaining notes are on the crystal's structure and ground state.", "A real form can lie above another if it is made at high pressure or temperature. DFT can also misrank two forms, as r²SCAN puts rutile above anatase, and hcp Co above bcc."], "caution": "The crystal's structure or ground state is in some doubt; see the notes after the results.", "values": {"plasma_frequency_eV": 2.31, "rms_fermi_velocity_1e5_m_per_s": 2.15, "resistivity_times_mean_free_path_1e-16_ohm_m2": 21.7, "lowest_plasma_frequency_eV": 2.23, "highest_plasma_frequency_eV": 2.36, "resistivity_times_mean_free_path_along_best_axis_1e-16_ohm_m2": 21.5, "resistivity_times_mean_free_path_along_worst_axis_1e-16_ohm_m2": 22.1}, "structure": {"origin_choice": 2, "cell": {"a": 7.467, "c": 14.782}, "sites": [["Lu", "8b", 0, 0.25, 0.125], ["Rh", "32g", 0.1162, 0.096, 0.4384], ["B", "32g", 0.1382, 0.0801, 0.2932]], "relaxed_in": "r²SCAN", "starting_structure": "a calculated one from the Materials Project"}, "ground_state": {"method": "r²SCAN", "program": "dft", "energy_above_hull_meV_per_atom": 26, "magnetic_order": "none"}, "notes_on_the_results": {"notes": ["The plasma frequency is 2.36 eV in the ab plane and 2.23 along c, with a root mean square of 2.31. On their own k-mesh, these sums have 0.51 states per eV and atom at the Fermi level.", "The resistivity times λ is 21.5 × 10⁻¹⁶ Ω m² in the ab plane and 22.1 along c, with a harmonic mean of 21.7.", "The remaining notes are on the crystal's structure and ground state.", "Another structure of this formula, one from the Materials Project in space group Ccce, lies 6 meV per atom below the crystal."]}, "run_times": {"this_property": ["r²SCAN single point with band energies, 15 runs (36 atoms, 147 k-points): from 24 s (bands at 27 k-points) to 5.1 min (bands at 566 k-points) on 16 vCPUs, summing to 36 min.", "BoltzTraP2, band interpolation and Boltzmann transport, 6 runs (36 atoms, 12 bands): from 2 s (27 irreducible k-points) to 53 s (2,266 irreducible k-points) on 4 vCPUs, summing to 71 s.", "Together these used 9.7 vCPU-hours."]}}